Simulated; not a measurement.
{"formula": "CaSnO3", "space_group": "P2_1/c", "property": "infrared spectrum", "method": {"name": "r²SCAN, from the harmonic vibrations at Γ and the Born charges", "program": "dft", "known_error": "In our tests of r²SCAN on 200 measured infrared and Raman lines of 41 crystals, half of the frequencies were within 1.6% and nine in ten within 7%, soft ones worst, but no intensity was compared with a measurement."}, "notes": ["By symmetry, the optical modes are 15Ag + 15Bg, seen in Raman spectra alone; and 14Au + 13Bu, seen in infrared spectra alone.", "Only a few kinds of bond are examined in naming a mode's motion, so it may also stretch others.", "The lines are at their harmonic, transverse frequencies. Stability away from Γ wasn't calculated. Intensities are areas, averaged over directions and for a mole of the formula as it's written. A relative one has the largest as 100, and is null where symmetry forbids the line. Brackets give the direction of the field that is absorbed. Only the main shares of the kinetic energy are given.", "The values leave out spin–orbit coupling.", "The remaining notes are on the crystal's structure and ground state.", "The gap in r²SCAN is typically 20 to 30% too narrow, by our tests."], "values": {"infrared_active_lines": 27, "strongest_line_cm-1": 321, "its_intensity_km_per_mol": 727, "total_intensity_km_per_mol": 3432, "highest_polar_longitudinal_frequency_cm-1": 701, "lines": [{"frequency_cm-1": 91, "symmetry": "Bg", "relative_intensity": null, "raman_active": true, "kinetic_energy": "O 53%, Ca 43%"}, {"frequency_cm-1": 92, "symmetry": "Au (∥ b)", "relative_intensity": 2, "raman_active": false, "kinetic_energy": "O 56%, Ca 35%"}, {"frequency_cm-1": 116, "symmetry": "Bu (⊥ b)", "relative_intensity": 10, "raman_active": false, "kinetic_energy": "Sn 48%, O 27%, Ca 25%"}, {"frequency_cm-1": 118, "symmetry": "Ag", "relative_intensity": null, "raman_active": true, "kinetic_energy": "Sn 53%, Ca 42%"}, {"frequency_cm-1": 147, "symmetry": "Bu (⊥ b)", "relative_intensity": 4, "raman_active": false, "kinetic_energy": "Ca 53%, Sn 36%"}, {"frequency_cm-1": 148, "symmetry": "Au (∥ b)", "relative_intensity": 0, "raman_active": false, "kinetic_energy": "Ca 59%, Sn 30%"}, {"frequency_cm-1": 149, "symmetry": "Ag", "relative_intensity": null, "raman_active": true, "kinetic_energy": "Sn 61%, Ca 30%"}, {"frequency_cm-1": 156, "symmetry": "Bg", "relative_intensity": null, "raman_active": true, "kinetic_energy": "Sn 85%"}, {"frequency_cm-1": 164, "symmetry": "Bu (⊥ b)", "relative_intensity": 26, "raman_active": false, "kinetic_energy": "Ca 45%, O 29%, Sn 26%"}, {"frequency_cm-1": 168, "symmetry": "Ag", "relative_intensity": null, "raman_active": true, "kinetic_energy": "Ca 50%, Sn 29%, O 21%"}, {"frequency_cm-1": 172, "symmetry": "Au (∥ b)", "relative_intensity": 0, "raman_active": false, "kinetic_energy": "Sn 57%, Ca 28%, O 15%"}, {"frequency_cm-1": 183, "symmetry": "Ag", "relative_intensity": null, "raman_active": true, "kinetic_energy": "Ca 70%, Sn 19%"}, {"frequency_cm-1": 204, "symmetry": "Bg", "relative_intensity": null, "raman_active": true, "kinetic_energy": "Ca 39%, Sn 35%, O 26%"}, {"frequency_cm-1": 215, "symmetry": "Au (∥ b)", "relative_intensity": 0, "raman_active": false, "kinetic_energy": "Sn 44%, Ca 36%, O 20%"}, {"frequency_cm-1": 223, "symmetry": "Ag", "relative_intensity": null, "raman_active": true, "kinetic_energy": "O 44%, Ca 29%, Sn 26%"}, {"frequency_cm-1": 234, "symmetry": "Bg", "relative_intensity": null, "raman_active": true, "kinetic_energy": "Sn 50%, Ca 39%"}, {"frequency_cm-1": 235, "symmetry": "Au (∥ b)", "relative_intensity": 2, "raman_active": false, "kinetic_energy": "Sn 49%, O 33%, Ca 18%"}, {"frequency_cm-1": 236, "symmetry": "Ag", "relative_intensity": null, "raman_active": true, "kinetic_energy": "Sn 49%, Ca 26%, O 25%"}, {"frequency_cm-1": 236, "symmetry": "Bu (⊥ b)", "relative_intensity": 1, "raman_active": false, "kinetic_energy": "Ca 80%"}, {"frequency_cm-1": 242, "symmetry": "Bg", "relative_intensity": null, "raman_active": true, "kinetic_energy": "Sn 49%, Ca 26%, O 24%"}, {"frequency_cm-1": 266, "symmetry": "Ag", "relative_intensity": null, "raman_active": true, "kinetic_energy": "Sn 44%, Ca 29%, O 27%"}, {"frequency_cm-1": 268, "symmetry": "Bg", "relative_intensity": null, "raman_active": true, "kinetic_energy": "Ca 74%, O 23%"}, {"frequency_cm-1": 275, "symmetry": "Au (∥ b)", "relative_intensity": 0, "raman_active": false, "kinetic_energy": "Ca 82%"}, {"frequency_cm-1": 298, "symmetry": "Bu (⊥ b)", "relative_intensity": 31, "raman_active": false, "kinetic_energy": "O 86%"}, {"frequency_cm-1": 305, "symmetry": "Bg", "relative_intensity": null, "raman_active": true, "kinetic_energy": "Ca 41%, Sn 39%, O 20%"}, {"frequency_cm-1": 312, "symmetry": "Bg", "relative_intensity": null, "raman_active": true, "kinetic_energy": "O 75%, Ca 18%"}, {"frequency_cm-1": 314, "symmetry": "Ag", "relative_intensity": null, "raman_active": true, "kinetic_energy": "O 95%"}, {"frequency_cm-1": 321, "symmetry": "Au (∥ b)", "relative_intensity": 100, "raman_active": false, "kinetic_energy": "O 79%"}, {"frequency_cm-1": 328, "symmetry": "Bu (⊥ b)", "relative_intensity": 77, "raman_active": false, "kinetic_energy": "O 86%"}, {"frequency_cm-1": 337, "symmetry": "Ag", "relative_intensity": null, "raman_active": true, "kinetic_energy": "O 89%"}, {"frequency_cm-1": 340, "symmetry": "Au (∥ b)", "relative_intensity": 5, "raman_active": false, "kinetic_energy": "O 91%"}, {"frequency_cm-1": 340, "symmetry": "Bu (⊥ b)", "relative_intensity": 7, "raman_active": false, "kinetic_energy": "O 58%, Ca 25%, Sn 18%"}, {"frequency_cm-1": 355, "symmetry": "Bu (⊥ b)", "relative_intensity": 13, "raman_active": false, "kinetic_energy": "O 86%"}, {"frequency_cm-1": 358, "symmetry": "Ag", "relative_intensity": null, "raman_active": true, "kinetic_energy": "O 91%"}, {"frequency_cm-1": 387, "symmetry": "Bg", "relative_intensity": null, "raman_active": true, "kinetic_energy": "O 81%"}, {"frequency_cm-1": 396, "symmetry": "Bg", "relative_intensity": null, "raman_active": true, "kinetic_energy": "O 94%"}, {"frequency_cm-1": 407, "symmetry": "Au (∥ b)", "relative_intensity": 0, "raman_active": false, "kinetic_energy": "O 93%", "motion": "stretches Sn–O"}, {"frequency_cm-1": 419, "symmetry": "Ag", "relative_intensity": null, "raman_active": true, "kinetic_energy": "O 98%", "motion": "stretches Sn–O"}, {"frequency_cm-1": 435, "symmetry": "Au (∥ b)", "relative_intensity": 41, "raman_active": false, "kinetic_energy": "O 92%", "motion": "stretches Sn–O"}, {"frequency_cm-1": 455, "symmetry": "Bg", "relative_intensity": null, "raman_active": true, "kinetic_energy": "O 96%", "motion": "stretches Sn–O"}, {"frequency_cm-1": 462, "symmetry": "Bu (⊥ b)", "relative_intensity": 29, "raman_active": false, "kinetic_energy": "O 93%", "motion": "stretches Sn–O"}, {"frequency_cm-1": 476, "symmetry": "Au (∥ b)", "relative_intensity": 2, "raman_active": false, "kinetic_energy": "O 87%", "motion": "stretches Sn–O"}, {"frequency_cm-1": 492, "symmetry": "Ag", "relative_intensity": null, "raman_active": true, "kinetic_energy": "O 97%", "motion": "stretches Sn–O"}, {"frequency_cm-1": 493, "symmetry": "Bu (⊥ b)", "relative_intensity": 51, "raman_active": false, "kinetic_energy": "O 84%, Sn 16%", "motion": "stretches Sn–O"}, {"frequency_cm-1": 511, "symmetry": "Bg", "relative_intensity": null, "raman_active": true, "kinetic_energy": "O 99%", "motion": "stretches Sn–O"}, {"frequency_cm-1": 513, "symmetry": "Au (∥ b)", "relative_intensity": 2, "raman_active": false, "kinetic_energy": "O 96%", "motion": "stretches Sn–O"}, {"frequency_cm-1": 518, "symmetry": "Bu (⊥ b)", "relative_intensity": 11, "raman_active": false, "kinetic_energy": "O 97%", "motion": "stretches Sn–O"}, {"frequency_cm-1": 569, "symmetry": "Bu (⊥ b)", "relative_intensity": 38, "raman_active": false, "kinetic_energy": "O 93%", "motion": "stretches Sn–O"}, {"frequency_cm-1": 576, "symmetry": "Bg", "relative_intensity": null, "raman_active": true, "kinetic_energy": "O 99%", "motion": "stretches Sn–O"}, {"frequency_cm-1": 578, "symmetry": "Au (∥ b)", "relative_intensity": 8, "raman_active": false, "kinetic_energy": "O 89%", "motion": "stretches Sn–O"}, {"frequency_cm-1": 583, "symmetry": "Ag", "relative_intensity": null, "raman_active": true, "kinetic_energy": "O 95%", "motion": "stretches Sn–O"}, {"frequency_cm-1": 606, "symmetry": "Bg", "relative_intensity": null, "raman_active": true, "kinetic_energy": "O 92%", "motion": "stretches Sn–O"}, {"frequency_cm-1": 624, "symmetry": "Au (∥ b)", "relative_intensity": 0, "raman_active": false, "kinetic_energy": "O 98%", "motion": "stretches Sn–O"}, {"frequency_cm-1": 628, "symmetry": "Ag", "relative_intensity": null, "raman_active": true, "kinetic_energy": "O 97%", "motion": "stretches Sn–O"}, {"frequency_cm-1": 631, "symmetry": "Bu (⊥ b)", "relative_intensity": 11, "raman_active": false, "kinetic_energy": "O 99%", "motion": "stretches Sn–O"}, {"frequency_cm-1": 654, "symmetry": "Ag", "relative_intensity": null, "raman_active": true, "kinetic_energy": "O 96%", "motion": "stretches Sn–O"}, {"frequency_cm-1": 685, "symmetry": "Bg", "relative_intensity": null, "raman_active": true, "kinetic_energy": "O 97%", "motion": "stretches Sn–O"}]}, "structure": {"cell": {"a": 6.433, "b": 5.499, "c": 7.324, "beta": 95.78}, "sites": [["Ca", "4e", 0.1122, 0.2317, 0.1638], ["Sn", "4e", 0.406, 0.7376, 0.0757], ["O", "4e", 0.1118, 0.68, 0.6114], ["O", "4e", 0.3054, 0.0868, 0.4498], ["O", "4e", 0.4322, 0.5606, 0.3319]], "relaxed_in": "r²SCAN", "starting_structure": "a calculated one from the Alexandria database"}, "ground_state": {"method": "r²SCAN", "program": "dft", "energy_above_hull_meV_per_atom": 52, "magnetic_order": "none"}, "notes_on_the_results": {"notes": ["The Born charges, as means over directions and each element's atoms, are 2.47 for Ca, 3.95 for Sn and −2.14 for O. A line's dipole needn't follow from the mean Born charges, since their principal values run from −2.79 to −1.45 for O.", "The remaining notes are on the crystal's structure and ground state.", "The crystal lies 52 meV per atom above another structure of this formula, a measured one (COD 9015404) in space group Pnma."]}, "run_times": {"this_property": ["r²SCAN DFPT Γ-point phonons, permittivity and Born charges with their ground state (20 atoms, 36 k-points, further k-points of its own for the field's response): 57 s on 16 vCPUs (Intel Xeon)."]}}